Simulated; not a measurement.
{"formula": "Ba5Ho8Zn4O21", "space_group": "I4/m", "property": "phonon spectrum", "method": {"name": "harmonic phonons by finite displacements in r²SCAN", "program": "Our DFT code for the forces and phonopy 4.13 for the interpolation, with our own scripts for the force constants and sums", "known_error": "In our tests of r²SCAN on insulators without moments, the highest optical frequency at Γ, without any longitudinal shift, was typically 1.3% from the measured one (91 crystals) and the entropy at 298 K 1.2% (62), with nine in ten within about 6 and 4%, but one soft polar mode was 30% too low."}, "notes": ["The force constants are from frozen waves at 4 distinct wavevectors, on a superlattice that is at least 11 Å across.", "The LO–TO splitting is from Born charges and ε∞ found by perturbation theory in our DFT code with r²SCAN.", "The optical frequencies at Γ are without the shift of the longitudinal modes.", "The sums over the modes are given whether or not the crystal survives to each temperature, and leave out anharmonicity and thermal expansion.", "The sums also lack the part of the 4f electrons that are held in the core.", "An instability between the calculated wavevectors could be missed, as could a weak one to a uniform strain.", "The Debye temperature is that of a Debye spectrum with the same mean frequency, and can lie far from the usual one, which rests on the sound waves.", "The dispersion's lines are in the reciprocal axes of the conventional cell, and run from Γ up to the wave that doubles the primitive cell. A point with * is interpolated, which is least sure for the lowest branches, and can make a real mode imaginary. At ζ = 0 the longitudinal modes have their shift for that direction. Only the lowest and the highest modes are listed, and … stands for the rest.", "Wavevectors q are in the reciprocal axes of the conventional cell. After ≡ comes the shortest equivalent one.", "Our tests of these vibrations against measurement had no crystal with a partly filled 4f shell in the core.", "The remaining notes are on the crystal's structure and ground state.", "Ho is calculated as trivalent, with its 4f electrons held in the core, so their moment and levels are left out. Its PAW file is pslibrary's, regenerated with an added f projector that was set by agreement with VASP.", "The gap in r²SCAN is usually too narrow, but the 4f levels that are left out, above all Pr's and Tb's, can really lie inside a wide gap, and make the real one narrower still."], "structure": {"cell": {"a": 13.69, "c": 5.68}, "sites": [["Ba", "2a", 0, 0, 0], ["Ba", "8h", 0.1395, 0.4645, 0], ["Ho", "8h", 0.1679, 0.7526, 0], ["Ho", "8h", 0.3574, 0.5881, 0], ["Zn", "8h", 0.0405, 0.2503, 0], ["O", "2b", 0, 0, 0.5], ["O", "8h", 0.0378, 0.629, 0], ["O", "16i", 0.0479, 0.8223, 0.2497], ["O", "16i", 0.1478, 0.2579, 0.2474]], "relaxed_in": "r²SCAN", "starting_structure": "a measured one from the Crystallography Open Database"}, "values": {"has_imaginary_modes": false, "highest_frequency_cm-1": 613, "optical_frequencies_at_gamma_cm-1": [66, 69, 77, 77, 82, 82, 82, 86, 90, 94, 94, 99, 99, 101, 103, 106, 106, 112, 118, 118, 119, 124, 131, 131, 133, 137, 138, 143, 143, 146, 148, 148, 155, 158, 166, 167, 171, 171, 173, 173, 181, 181, 186, 188, 189, 192, 192, 201, 216, 217, 226, 228, 228, 234, 234, 243, 243, 243, 243, 246, 275, 279, 283, 283, 291, 291, 297, 302, 305, 305, 306, 311, 318, 327, 327, 330, 346, 352, 355, 355, 359, 372, 380, 380, 396, 402, 402, 419, 438, 438, 440, 442, 466, 471, 471, 474, 474, 481, 481, 495, 496, 517, 517, 546, 569, 580, 580, 585, 600, 605, 605], "highest_longitudinal_frequency_at_gamma_cm-1": 606, "frequencies_at_zone_boundary_cm-1": {"q = (1/2, 1/2, 0)": [36, 44, 46, 56, 75, 80, 80, 82, 83, 86, 88, 89, 90, 91, 94, 97, 99, 99, 101, 106, 111, 115, 119, 121, 123, 128, 129, 133, 134, 137, 139, 141, 148, 149, 155, 155, 161, 164, 166, 166, 173, 175, 176, 176, 178, 183, 185, 192, 193, 200, 200, 214, 223, 225, 225, 227, 228, 234, 237, 239, 249, 263, 264, 272, 274, 276, 289, 290, 297, 297, 297, 300, 305, 307, 309, 330, 335, 340, 351, 352, 357, 363, 363, 368, 374, 378, 387, 394, 404, 417, 432, 442, 442, 442, 450, 463, 467, 479, 479, 480, 481, 496, 498, 504, 535, 537, 552, 570, 570, 581, 592, 596, 607, 608], "q = (0, 0, 1) ≡ (1, 0, 0)": [53, 53, 56, 61, 62, 62, 66, 67, 80, 87, 88, 88, 96, 96, 98, 102, 102, 102, 107, 114, 116, 116, 124, 126, 126, 128, 130, 133, 133, 135, 138, 139, 142, 142, 149, 153, 156, 163, 163, 163, 169, 169, 171, 180, 181, 181, 188, 188, 194, 199, 202, 221, 224, 224, 228, 230, 230, 232, 235, 248, 248, 251, 259, 259, 269, 276, 288, 298, 298, 298, 301, 305, 305, 309, 312, 324, 329, 348, 348, 351, 351, 355, 369, 369, 378, 383, 385, 391, 420, 425, 425, 428, 441, 441, 457, 457, 459, 477, 477, 480, 481, 496, 500, 515, 537, 537, 561, 571, 571, 572, 592, 600, 600, 613], "q = (1/2, 0, 1/2)": [67, 68, 71, 75, 76, 80, 80, 83, 85, 86, 87, 89, 92, 96, 100, 100, 101, 103, 107, 109, 111, 114, 119, 119, 124, 124, 132, 134, 136, 140, 140, 148, 152, 153, 156, 166, 167, 168, 172, 174, 174, 176, 178, 188, 190, 191, 202, 218, 223, 224, 225, 230, 232, 233, 234, 243, 244, 245, 255, 259, 264, 270, 273, 283, 285, 289, 291, 300, 300, 310, 312, 323, 331, 342, 350, 356, 358, 367, 370, 377, 382, 386, 393, 393, 398, 398, 406, 410, 413, 414, 424, 425, 426, 437, 445, 454, 455, 459, 479, 484, 490, 491, 504, 525, 533, 537, 538, 558, 562, 571, 574, 575, 578, 590]}, "dispersion_cm-1": {"(ζ, 0, 0)": {"ζ = 0": [0, 0, 0, 66, 69, 77, 77, 82, 82, 85, 86, 90, 94, 94, 99, 100, 101, 103, "…", 585, 587, 600, 605, 606], "ζ = 1/2*": [29, 33, 58, 62, 68, 69, 73, 81, 81, 83, 87, 89, 92, 92, 94, "…", 578, 593, 598, 603, 611], "ζ = 1": [53, 53, 56, 61, 62, 62, 66, 67, 80, 87, 88, 88, 96, 96, 98, 102, 102, 102, 107, 114, "…", 571, 571, 572, 592, 600, 600, 613]}, "(ζ, ζ, 0)": {"ζ = 0": [0, 0, 0, 66, 69, 77, 77, 82, 82, 85, 86, 90, 94, 94, 99, 100, 101, 103, "…", 585, 587, 600, 605, 606], "ζ = 1/4*": [20, 26, 45, 58, 67, 77, 77, 79, 84, 85, 89, 91, 94, 95, 95, "…", 582, 592, 597, 606, 607], "ζ = 1/2": [36, 44, 46, 56, 75, 80, 80, 82, 83, 86, 88, 89, 90, 91, 94, "…", 581, 592, 596, 607, 608]}, "(0, 0, ζ)": {"ζ = 0": [0, 0, 0, 66, 69, 77, 77, 82, 82, 85, 86, 90, 94, 94, 99, 99, 101, 103, 106, 106, 114, 118, 118, "…", 569, 580, 580, 585, 600, 605, 605], "ζ = 1/2*": [66, 66, 71, 71, 73, 79, 80, 86, 86, 86, 90, 91, 91, 96, 99, 102, 102, 105, 107, 110, 110, "…", 558, 561, 570, 570, 579, 579, 591], "ζ = 1": [53, 53, 56, 61, 62, 62, 66, 67, 80, 87, 88, 88, 96, 96, 98, 102, 102, 102, 107, 114, "…", 571, 571, 572, 592, 600, 600, 613]}}, "density_of_states": {"bin_width_cm-1": 40, "percent_of_modes": [0, 5, 15, 11, 10, 8, 6, 8, 5, 7, 5, 5, 4, 3, 5, 1]}, "mean_frequency_cm-1": 272, "mean_frequency_by_element_cm-1": {"Ba": 105, "Ho": 146, "Zn": 196, "O": 375}, "debye_temperature_of_the_mean_frequency_K": 522, "widest_gap_cm-1": 0, "zero_point_energy_meV_per_atom": 50.6, "vibrational_free_energy_meV_per_atom": {"50 K": 50, "100 K": 48, "200 K": 35, "298 K": 14, "600 K": -92, "1000 K": -289}, "vibrational_entropy_J_per_K_mol_atoms": {"50 K": 2.1, "100 K": 7.2, "200 K": 17.1, "298 K": 25.0, "600 K": 40.8, "1000 K": 53.2}, "isochoric_heat_capacity_J_per_K_mol_atoms": {"50 K": 4.5, "100 K": 10.7, "200 K": 17.9, "298 K": 21.1, "600 K": 23.8, "1000 K": 24.5}, "isochoric_specific_heat_at_298_K_J_per_g_K": 0.308, "mean_on_site_force_constant_N_per_m": {"Ba": 104, "Ho": 252, "Zn": 175, "O": 147}, "rms_displacement_along_one_axis_at_298_K_Å": {"Ba": 0.082, "Ho": 0.062, "Zn": 0.073, "O": 0.083}, "rms_displacement_along_one_axis_at_0_K_Å": {"Ba": 0.036, "Ho": 0.029, "Zn": 0.039, "O": 0.057}, "rms_displacement_by_axis_at_298_K_Å": {"Ba": {"c": 0.08, "perpendicular to c": 0.084}, "Ho": {"c": 0.062, "perpendicular to c": 0.062}, "Zn": {"c": 0.074, "perpendicular to c": 0.072}, "O": {"c": 0.082, "perpendicular to c": 0.083}}}, "ground_state": {"method": "r²SCAN", "program": "our DFT code", "energy_above_hull_meV_per_atom": 0, "magnetic_order_without_4f_moments": "none"}, "notes_on_the_results": {"notes": ["The zone's boundary is listed only where a wave doubles the cell. The softest mode there has 58% of its kinetic energy on Ho, 18% on Ba, 14% on O and 10% on Zn, and moves the atoms mostly along c.", "The spectrum has no gap wider than 6 cm⁻¹."]}, "run_times": {"this_property": ["Our DFT code, r²SCAN single point (38 atoms, 24 k-points): 28 s on 4 vCPUs (AMD EPYC).", "Our DFT code, r²SCAN single point, 147 runs: from 13 s (38 atoms, 24 k-points) to 65 s (76 atoms, 12 k-points) on 16 vCPUs, summing to 77 min.", "Our DFT code, r²SCAN DFPT permittivity and Born charges with their ground state (38 atoms, 24 k-points, 24-point k-mesh for the field's response in a reduced basis): 8.8 min on 16 vCPUs (AMD EPYC).", "phonopy, phonon spectrum and thermal properties from given force constants (38 atoms): 16 s on 4 vCPUs (AMD EPYC).", "phonopy, phonon density of states from given force constants (38 atoms): 7 s on 4 vCPUs (AMD EPYC).", "phonopy, phonon dispersion from given force constants (38 atoms): 2 s on 4 vCPUs (AMD EPYC).", "Together these used 23 vCPU-hours."]}}